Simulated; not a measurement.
{"formula": "KAuIn3", "space_group": "I4mm", "property": "electric field gradients and quadrupole couplings", "method": {"name": "r²SCAN", "program": "dft", "known_error": "These runs use's own PAW data, which differ from the ground state's."}, "notes": ["The gradients are for atoms at rest. Vzz is the tensor's principal value of largest size. A coupling is the size of eQVzz/h, for the isotope's tabulated quadrupole moment Q (Stone, IAEA, INDC(NDS)-0833, 2021). A site's number counts its element's sites in the structure's order.", "Spin–orbit coupling is left out, which can move the gradients at and beside Au and In. In our tests it moved some heavy elements' by next to nothing, and Bi's in Bi₂Se₃ by over half.", "At K, In1 and In2, a coarser mesh of k-points may change the gradient by up to a quarter, or by 0.04 × 10²¹ V/m² where it is small."], "structure": {"cell": {"a": 4.802, "c": 12.037}, "sites": [["K", "2a", 0, 0, 0], ["Au", "2a", 0, 0, 0.381], ["In", "2a", 0, 0, 0.6073], ["In", "4b", 0, 0.5, 0.2601]], "relaxed_in": "r²SCAN", "starting_structure": "a calculated one from the Alexandria database"}, "values": {"sites": {"K": {"Vzz_1e21_V_per_m2": 0.95, "asymmetry": 0.0, "isotope": "39K", "quadrupole_coupling_size_MHz": 1.39, "highest_NQR_line_MHz": 0.693}, "Au": {"Vzz_1e21_V_per_m2": -5.69, "asymmetry": 0.0, "Vzz_axis": "along c (towards a neighbouring In)", "isotope": "197Au", "quadrupole_coupling_size_MHz": 75.2, "highest_NQR_line_MHz": 37.6}, "In1": {"Vzz_1e21_V_per_m2": -5.79, "asymmetry": 0.0, "isotope": "115In", "quadrupole_coupling_size_MHz": 108, "highest_NQR_line_MHz": 18.0}, "In2": {"Vzz_1e21_V_per_m2": 3.48, "asymmetry": 0.52, "isotope": "115In", "quadrupole_coupling_size_MHz": 65.0, "highest_NQR_line_MHz": 10.6}}}, "ground_state": {"method": "r²SCAN", "program": "dft", "energy_above_hull_meV_per_atom": 12, "magnetic_order": "none"}, "notes_on_the_results": {"notes": ["By Löwdin's projections in the DFT code, Au's d orbitals hold 9.68 electrons, and dxy + dx²−y² − (dxz + dyz)/2 − dz² is 0.00, with z along the axis of Vzz. These counts move charge from anions to cations, so they compare only between sites with like neighbours, and to about 0.03 electron. A positive imbalance makes Vzz more positive, but uneven p orbitals, which aren't counted, often outweigh it.", "The gradient at Au is less sure than the known error says. Those of linear gold(I) were 11 to 38% too small, and those of square-planar gold(III) up to 1.9 mm/s off, most of all where the measured one is near zero."]}, "run_times": {"this_property": ["r²SCAN single point with electric field gradients (5 atoms, 3,087 k-points): 73 s on 4 vCPUs (Intel Xeon).", "r²SCAN single point with electric field gradients on a coarser k-mesh as a check (5 atoms, 1,600 k-points): 21 s on 4 vCPUs (Intel Xeon).", "r²SCAN single point (5 atoms, 800 k-points): 12 s on 4 vCPUs (AMD EPYC).", "Together these used 7.1 vCPU-minutes."]}}